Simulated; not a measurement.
{"formula": "LaBiO3", "space_group": "Pnma", "property": "dielectric response", "method": {"name": "r²SCAN perturbation theory, at 0 K", "program": "dft", "known_error": "In our tests of r²SCAN on salts of Pb or Bi, without spin–orbit coupling, the static permittivity was typically 17% from the measured one and up to 68% (12 crystals), and no electronic permittivity under 10 was compared with a measurement."}, "notes": ["The indices and the reflectance, at normal incidence, hold well below the gap and above the vibrations, and the polarisability is by Clausius and Mossotti's relation. A single permittivity is a mean over directions, and the single index and the reflectance follow from the mean electronic permittivity. The principal indices are listed lowest first, and the birefringence is their spread.", "Tensors have x along a and y in the plane of a and b, and a Born tensor is that of the atom at its site's listed position, with a row for each direction of the field. An element's sites are numbered in the structure's order.", "The listed frequencies are harmonic, at Γ and transverse, with each degenerate set given once. Stability away from Γ wasn't calculated.", "The remaining notes are on the crystal's structure and ground state.", "With spin–orbit coupling a gap in r²SCAN is usually too narrow, so it needn't be nearer the real one than the gap without."], "caution": "Some of these results are doubtful; see the notes after them.", "values": {"static_permittivity": 27.5, "electronic_permittivity": 4.86, "ionic_permittivity": 22.7, "refractive_index": 2.2, "principal_refractive_indices": [2.171, 2.201, 2.241], "birefringence": 0.07, "reflectance_below_the_gap": 0.141, "electronic_polarisability_Å3_per_formula_unit": 11.6, "static_permittivity_tensor": [[20.5, 0, 0], [0, 41.1, 0], [0, 0, 21.1]], "electronic_permittivity_tensor": [[4.71, 0, 0], [0, 4.84, 0], [0, 0, 5.02]], "born_charges_e": [{"site": "La", "mean": 4.4, "tensor": [[4.51, -0.16, 0.31], [0.05, 4.18, 0.36], [0, -0.36, 4.5]]}, {"site": "Bi", "mean": 3.6, "tensor": [[3.17, 0, 0.39], [0, 3.75, 0], [0.62, 0, 3.87]]}, {"site": "O1", "mean": -2.62, "tensor": [[-1.78, 0, -0.52], [0, -2.56, 0], [-0.48, 0, -3.52]]}, {"site": "O2", "mean": -2.69, "tensor": [[-2.95, 0.5, 0.07], [0.89, -2.68, 0.41], [-0.11, 0.5, -2.43]]}], "infrared_active_frequencies_cm-1": [52, 56, 57, 104, 117, 119, 125, 137, 149, 154, 155, 168, 184, 206, 227, 227, 256, 299, 301, 314, 392, 393, 432, 517, 543], "permittivity_that_each_adds": [0.03, 5.27, 0.07, 2.69, 0.85, 1.98, 0.08, 1.75, 1.99, 0.05, 0.0, 0.03, 0.42, 1.12, 0.53, 0.37, 0.57, 0.77, 1.25, 0.67, 0.86, 0.95, 0.0, 0.34, 0.04], "other_optical_frequencies_cm-1": [60, 71, 74, 75, 90, 95, 95, 105, 105, 111, 153, 193, 199, 207, 245, 245, 262, 278, 292, 305, 324, 334, 347, 388, 390, 403, 439, 492, 494, 501, 538, 540], "highest_polar_longitudinal_frequency_cm-1": 607}, "structure": {"cell": {"a": 6.55, "b": 8.756, "c": 6}, "sites": [["La", "4a", 0, 0, 0], ["Bi", "4c", 0.0225, 0.25, 0.4868], ["O", "4c", 0.4345, 0.25, 0.6736], ["O", "8d", 0.1728, 0.5764, 0.6508]], "relaxed_in": "r²SCAN", "starting_structure": "a calculated one from the Alexandria database"}, "ground_state": {"method": "r²SCAN", "program": "dft", "energy_above_hull_meV_per_atom": 79, "magnetic_order": "none"}, "notes_on_the_results": {"notes": ["The k-mesh may be coarse for the vibrations. It wasn't refined further, since a small error in their forces would change the static permittivity by under 4%.", "Of the 22.7 that the ions add to the mean permittivity, 5.27 comes from the vibration at 56 cm⁻¹ (kinetic energy 56% La and 36% O), 2.69 from that at 104 cm⁻¹ (49% La and 45% O) and 1.99 from that at 149 cm⁻¹ (66% La and 25% O). The polar vibrations' mean frequency, weighted by what each adds and taken over inverse squares, is 96 cm⁻¹.", "The lowest optical vibration's kinetic energy is 71% Bi and 23% La, and the highest one's 96% O.", "The structure's symmetry forbids piezoelectricity.", "The remaining notes are on the crystal's structure and ground state.", "Without spin–orbit coupling, a wide gap in r²SCAN of an oxide of Bi is typically within about 10% of the measured edge of absorption."]}, "run_times": {"this_property": ["r²SCAN DFPT Γ-point phonons, permittivity and Born charges with their ground state (20 atoms, 36 k-points, further k-points of its own for the field's response): 66 s on 16 vCPUs (AMD EPYC)."]}}